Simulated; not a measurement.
{"formula": "Rb2WAs2O9", "space_group": "P-1", "property": "relaxed structure and formation energy", "method": {"name": "r²SCAN", "program": "dft", "known_error": "On oxides and halides in our tests, it missed measured formation enthalpies by 0.07 eV per atom and volumes by 1% on average. Its competing phases and elements may have used any of our builds. Put on one zero, their energies agreed within 0.13 meV per atom in nine of ten, but about one magnetic run in fifty ended in another state."}, "notes": ["A learned potential took the relaxation's first steps, and DFT finished it. No distortion of lower symmetry was looked for, except any that an order of spins or orbitals brings, so the crystal may be unstable against one.", "The values with spin–orbit coupling rest on a further run, with no atom moved. All the others leave it out.", "The hull is built from a list of measured and predicted phases of these elements, in the same method. Most of those were relaxed by a learned potential and then loosely by DFT, which in a few left the potential's cell as it was.", "In our tests the cohesive energies of 22 transition metals missed by 0.4 eV per atom on average, and a compound carries its elements' errors in proportion.", "A label such as Rb1 counts that element's sites, in the structure's order.", "The formation energy is relative to bcc Rb, bcc W, black As (not its usual form) and O₂ molecules.", "Our list of phases has no other structure of this formula, so none was compared.", "In a wide-gap oxide of Ti, V, Nb, Ta, Mo or W, the gap in r²SCAN is typically 0 to 15% below the measured edge of absorption, by our tests."], "caution": "Some of these results are doubtful; see the notes after them.", "values": {"formation_energy_eV_per_atom": -1.873, "energy_above_hull_meV_per_atom": 0, "cohesive_energy_eV_per_atom": 4.78, "band_gap_eV": 3.87, "gap_is_direct": false, "least_direct_gap_eV": 3.91, "density_g_per_cm3": 4.59, "volume_Å3_per_atom": 16.76, "magnetic_order": "none", "formation_energy_with_spin_orbit_eV_per_atom": -1.868, "band_gap_with_spin_orbit_eV": 3.83, "least_direct_gap_with_spin_orbit_eV": 3.87, "dimensions_of_bonding": 3, "is_polar": false, "nearest_neighbours_Å": {"As–O": 1.63, "W–O": 1.73, "Rb–O": 2.79}, "neighbours": {"Rb1": "9 O at 2.91 to 3.70 Å [1 more O at 3.95 Å]", "Rb2": "8 O at 2.79 to 3.33 Å [2 more O at 3.54 to 3.64 Å]", "W": "6 O (2 at 1.73 to 1.74 and 4 at 1.99 to 2.16 Å, the nearest two 101° apart) [WO₆ octahedron, uneven bonds, angles 74 to 101°]", "As1 and As2": "4 O at 1.63 to 1.77 Å [AsO₄ tetrahedron, angles 98 to 116°]", "O1": "1 As at 1.63 Å and 3 Rb (1 at 2.79, 1 at 2.95 and 1 at 3.70 Å)", "O2": "1 As at 1.64 Å and 3 Rb (1 at 2.85, 1 at 3.03 and 1 at 3.35 Å)", "O3": "1 W at 1.74 Å and 3 Rb (1 at 3.01, 1 at 3.10 and 1 at 3.25 Å)", "O4": "1 W at 1.73 Å and 2 Rb at 2.90 and 2.91 Å", "O5, O8 and O9": "1 As at 1.67 to 1.72 Å, 1 W at 1.99 to 2.15 Å (As–O–W 123 to 128°) and 1 Rb at 2.84 to 3.15 Å", "O6": "1 As at 1.68 Å, 1 W at 2.16 Å (As–O–W 128°) and 2 Rb at 3.12 and 3.33 Å", "O7": "2 As at 1.76 and 1.77 Å (121° apart) and 1 Rb at 3.21 Å"}, "shortest_distances_of_other_pairs_Å": {"Rb–As": 3.72, "Rb–W": 3.79}, "lowest_mixture_of_other_formulas": [{"formula": "RbAsO3", "space_group": "P2_1/c", "share_of_atoms": 0.536, "formation_energy_eV_per_atom": -1.665, "structure_is_from": "Alexandria"}, {"formula": "RbW2O5(AsO4)", "space_group": "P2_12_12_1", "share_of_atoms": 0.464, "formation_energy_eV_per_atom": -2.084, "structure_is_by_analogy": true}], "energy_above_that_mixture_meV_per_atom": -13}, "structure": {"cell": {"a": 7.493, "b": 7.483, "c": 9.146, "alpha": 69.63, "beta": 77.48, "gamma": 86.48}, "sites": [["Rb", "2i", 0.0822, 0.221, 0.127], ["Rb", "2i", 0.1833, 0.3296, 0.6263], ["W", "2i", 0.4322, 0.7387, 0.7593], ["As", "2i", 0.3221, 0.8381, 0.4107], ["As", "2i", 0.3326, 0.6832, 0.138], ["O", "2i", 0.1188, 0.7396, 0.4793], ["O", "2i", 0.1313, 0.7753, 0.1205], ["O", "2i", 0.2753, 0.5499, 0.8513], ["O", "2i", 0.2874, 0.9318, 0.7255], ["O", "2i", 0.3306, 0.0765, 0.3465], ["O", "2i", 0.3348, 0.4463, 0.2347], ["O", "2i", 0.4446, 0.7812, 0.2441], ["O", "2i", 0.4648, 0.7319, 0.5393], ["O", "2i", 0.4876, 0.7467, 0.9598]], "relaxed_in": "r²SCAN", "before_relaxation": {"source": "a guess, made by putting other elements into another crystal's structure, and relaxing or resizing it with learned potentials", "space_group": "P-1", "cell": {"a": 7.58, "b": 7.666, "c": 9.062, "alpha": 70.03, "beta": 77.75, "gamma": 88.28}, "sites": [["Rb", "2i", 0.0713, 0.2584, 0.1422], ["Rb", "2i", 0.1858, 0.3239, 0.6284], ["W", "2i", 0.431, 0.7381, 0.7548], ["As", "2i", 0.3191, 0.8442, 0.4041], ["As", "2i", 0.3302, 0.6633, 0.1424], ["O", "2i", 0.118, 0.7416, 0.4804], ["O", "2i", 0.1241, 0.7202, 0.1239], ["O", "2i", 0.2747, 0.5501, 0.8355], ["O", "2i", 0.2894, 0.9228, 0.7326], ["O", "2i", 0.331, 0.0769, 0.3384], ["O", "2i", 0.344, 0.4378, 0.2515], ["O", "2i", 0.4325, 0.7893, 0.2344], ["O", "2i", 0.4658, 0.7501, 0.5275], ["O", "2i", 0.4848, 0.7244, 0.9635]]}}, "notes_on_the_results": {"notes": ["The crystal's relaxation moved far from the starting structure.", "Through its 6 O, W shares corners with 4 As. Through its 4 O, each As shares corners with 2 W and 1 As (As–O–As 121°). That count leaves out Rb.", "No moments survive from a start with parallel spins.", "The band gap is indirect, from the zone-boundary point k = (0.5, 0.5, 0.5) to a point near k = (0.17, 0.17, 0.38). The least direct gap lies at the zone-boundary point k = (0.5, 0.5, 0.5). Here k is in the reciprocal axes of the conventional cell."]}, "run_times": {"relaxation_and_ground_state": ["The learned potential PET-MAD, first guess at the structure, which DFT may not use (28 atoms): 14 s on 4 vCPUs (AMD EPYC).", "r²SCAN single point, 2 runs (28 atoms): 20 s (3×3×3 k-mesh, spin-polarised) and 30 s (96 k-points) on 16 vCPUs (Intel Xeon).", "r²SCAN single point (28 atoms, 18 k-points): 23 s on 4 vCPUs (Intel Xeon).", "r²SCAN relaxation (28 atoms, 3×3×3 k-mesh, 11 steps): 30 s on 16 vCPUs (Intel Xeon).", "r²SCAN single point with band energies, 3 runs (28 atoms, 3×3×3 k-mesh): from 11 s (bands at 15 k-points) to 34 s (bands at 108 k-points) on 16 vCPUs (Intel Xeon), summing to 71 s.", "r²SCAN+SOC single point with band energies (28 atoms, 18 k-points, bands at 13 k-points): 53 s on 16 vCPUs (Intel Xeon).", "Together these used 57 vCPU-minutes."]}}